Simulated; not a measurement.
{"formula": "MoS2", "space_group": "R3m", "property": "thermal expansion", "method": {"name": "the quasi-harmonic approximation to first order (Grüneisen's relation), by finite displacements in r²SCAN+rVV10", "program": "The DFT code for the forces and stresses, with our own scripts for the phonons and their sums", "known_error": "In our test of r²SCAN+rVV10 on four simple layered crystals, none of them a halide, a metal or a magnet, the mean coefficient was up to 15% from the measured one, and an axis's up to a third."}, "notes": ["The phonons are frozen waves at the 10 distinct wavevectors of a superlattice 15.4 Å across, in supercells of up to 30 atoms, with the crystal pulled and pushed by up to 0.8%. The modes that bend and part the layers lie in a small part of the zone, so our own scripts interpolate the force constants to a dense mesh, leaving out the long-range field of any polar mode.", "The modes and the stiffness are kept as at 0 K, so above 300 K a real crystal's coefficient usually rises further than these do.", "The full quasi-harmonic approximation, which lets the crystal soften as it swells and here, as a simplification, takes each frequency as a straight line in the strain, tends to overshoot in insulators.", "The listed modes are at the volume of 0 K, and their Grüneisen parameters are for pressure from all sides. A single mode's is less sure than a group's, above all at a low frequency.", "Left out are defects, melting and other changes of phase, and any anharmonicity beyond the modes' shift with strain.", "A mean coefficient is over the directions, and at one temperature unless a range is named. The bulk moduli are Reuss's bound. Those at 0 and 300 K are the static lattice's at those temperatures' volumes, so they have only the softening that comes from swelling. The modes are grouped by frequency, and their Grüneisen parameters are weighted by heat capacity. Those, the thermal pressures and any compliances are at the volume of 0 K with zero-point motion, and the mean coefficient is the thermal pressure over three times the modulus there.", "Wavevectors q are in the reciprocal axes of the conventional cell."], "caution": "The crystal's structure or ground state is in some doubt; see the notes after the results.", "structure": {"cell": {"a": 3.175, "c": 18.582}, "sites": [["Mo", "3a", 0, 0, 0], ["S", "3a", 0, 0, 0.2497], ["S", "3a", 0, 0, 0.417]], "relaxed_in": "r²SCAN+rVV10", "starting_structure": "a measured one from the Crystallography Open Database"}, "values": {"mean_linear_expansion_at_300_K_1e-6_per_K": 7.5, "expansion_by_axis_at_300_K_1e-6_per_K": {"a": 6.0, "b": 6.0, "c": 10.5}, "thermal_pressure_by_axis_at_300_K_MPa_per_K": {"a": 1.9, "b": 1.9, "c": 0.6}, "compliances_at_0_K_per_TPa": {"S11 + S12": 3.51, "S13": -1.04, "S33": 24.2}, "mean_linear_expansion_by_temperature_1e-6_per_K": {"100 K": 4.2, "200 K": 6.5, "300 K": 7.5, "400 K": 7.9, "500 K": 8.1, "700 K": 8.3, "1000 K": 8.4, "1300 K": 8.4}, "mean_linear_expansion_from_300_to_1000_K_1e-6_per_K": 8.2, "fully_quasi_harmonic_expansion_at_300_K_1e-6_per_K": 7.9, "mean_gruneisen_parameter_at_300_K": 0.43, "mean_frequency_by_third_of_the_modes_cm-1": {"lowest": 159, "middle": 332, "highest": 396}, "gruneisen_parameter_by_third_of_the_modes": {"lowest": 0.7, "middle": 0.3, "highest": 0.3}, "part_of_mean_expansion_by_third_of_the_modes_1e-6_per_K": {"lowest": 4.3, "middle": 1.7, "highest": 1.5}, "thermal_pressure_at_300_K_MPa_per_K": 0.83, "zero_point_swelling_percent_of_volume": 0.42, "volume_at_300_K_Å3_per_atom": 18.18, "density_at_300_K_g_per_cm3": 4.87, "static_bulk_modulus_GPa": 38, "bulk_modulus_at_0_K_GPa": 37, "bulk_modulus_at_300_K_GPa": 35, "heat_capacity_at_constant_pressure_at_300_K_J_per_K_mol_atoms": 20.9, "specific_heat_at_300_K_J_per_g_K": 0.392, "calculated_wavevectors": [{"at": "Γ", "modes_as_cm-1_and_gruneisen_parameter": [[287, 0.35], [287, 0.35], [383, 0.19], [383, 0.19], [416, 0.38], [469, 0.14]]}, {"at": "q = (0, 0, 3/2)", "modes_as_cm-1_and_gruneisen_parameter": [[31, 7.0], [31, 7.0], [51, 8.1], [284, 0.18], [284, 0.18], [384, 0.24], [384, 0.24], [409, 0.14], [473, 0.27]]}, {"at": "q = (0, 1/5, 1)", "modes_as_cm-1_and_gruneisen_parameter": [[75, 2.3], [99, 0.9], [152, 0.4], [293, 0.18], [318, 0.34], [367, 0.27], [379, 0.25], [412, 0.21], [440, 0.27]]}, {"at": "q = (1/5, 0, 1/2)", "modes_as_cm-1_and_gruneisen_parameter": [[70, 1.4], [94, 0.2], [154, 0.5], [296, 0.34], [316, 0.26], [367, 0.27], [378, 0.22], [415, 0.31], [438, 0.22]]}, {"at": "q = (0, 2/5, 1/2)", "modes_as_cm-1_and_gruneisen_parameter": [[153, 0.4], [165, 0.7], [230, 0.26], [306, 0.25], [337, 0.29], [357, 0.26], [367, 0.29], [391, 0.34], [411, 0.34]]}, {"at": "q = (2/5, 0, 1)", "modes_as_cm-1_and_gruneisen_parameter": [[151, 0.2], [156, 0.2], [228, 0.18], [307, 0.32], [341, 0.43], [361, 0.4], [366, 0.27], [389, 0.28], [410, 0.29]]}, {"at": "q = (1/5, 1/5, 0)", "modes_as_cm-1_and_gruneisen_parameter": [[141, 0.8], [165, 0.3], [206, 0.33], [313, 0.35], [334, 0.18], [351, 0.26], [375, 0.26], [395, 0.29], [411, 0.38]]}, {"at": "q = (1/5, 1/5, 3/2)", "modes_as_cm-1_and_gruneisen_parameter": [[135, 0.4], [166, 0.4], [204, 0.18], [310, 0.24], [342, 0.47], [354, 0.37], [376, 0.3], [395, 0.3], [405, 0.21]]}, {"at": "q = (2/5, 1/5, 1/2)", "modes_as_cm-1_and_gruneisen_parameter": [[182, 0.29], [188, 0.3], [228, 0.15], [322, 0.31], [333, 0.37], [350, 0.36], [375, 0.3], [377, 0.3], [401, 0.35]]}, {"at": "q = (1/5, 2/5, 1)", "modes_as_cm-1_and_gruneisen_parameter": [[183, 0.34], [188, 0.29], [229, 0.27], [326, 0.45], [330, 0.26], [349, 0.32], [376, 0.33], [378, 0.33], [399, 0.3]]}]}, "measured": ["The measured bulk modulus is 49 ± 7 GPa, at 300 K, by x-ray diffraction under pressure, on a powder (Ahmad et al., Advanced Science, 2025).", "Measured: bulk modulus 49 GPa (3-layer polytype, powder, 300 K, synchrotron X-ray diffraction).", "Measured: density 5.0098 g/cm³ (3R, single crystal).", "Measured on MoS2 (P63/mmc): heat capacity 64 J/(mol K).", "Measured on MoS2 (P63/mmc): heat capacity 63.56 J/(mol K) (298 K).", "Measured on MoS2 (P63/mmc): heat capacity 15.19 cal/(mol K) (293 K).", "Measured on MoS2 (hexagonal, P63/mmc): linear thermal expansion coefficient 5.84 10⁻⁶/K (polycrystal, 300 to 810 K, pellet, 95% dense).", "Measured on MoS2 (hexagonal, P63/mmc): linear thermal expansion coefficient 1.9 10⁻⁶/K (in the basal plane, 300 to 1000 K).", "Measured on MoS2 (hexagonal, P63/mmc): linear thermal expansion coefficient 8.65 10⁻⁶/K (along c, 300 to 1000 K).", "Measured: volume 17.73 Å³/atom (diffraction).", "Measured: volume 17.68 Å³/atom (diffraction).", "Measured: volume 17.61 Å³/atom (diffraction)."], "ground_state": {"method": "r²SCAN+rVV10", "program": "dft", "energy_above_hull_meV_per_atom": 0, "magnetic_order": "none"}, "notes_on_the_results": {"notes": ["As a check, a set that samples the zone more coarsely (the 8 distinct wavevectors of a superlattice 12.7 Å across, in supercells of up to 12 atoms) gives a mean coefficient of 7.4 × 10⁻⁶/K and a mean Grüneisen parameter of 0.43. Along an axis the two sets' coefficients differ by up to 0.3 × 10⁻⁶/K.", "In the coarser set of wavevectors, the Grüneisen parameters of the groups of modes differ by up to 0.01, and their mean frequencies by up to 1%.", "No mode at these wavevectors has a negative Grüneisen parameter.", "In DFT the crystal has no imaginary mode at the wavevectors that were calculated for these numbers, at the volume that it has at rest. It is stable throughout the zone in the learned potentials PET-OMAD and PET-MAD, on structures that the potentials relaxed and DFT didn't.", "A separate calculation of its harmonic spectrum, by frozen waves, found no imaginary mode at its own wavevectors.", "The remaining notes are on the crystal's structure and ground state.", "At its size, the gap in r²SCAN+rVV10 is typically 20 to 40% too narrow, by our tests, and can be under half the real one."]}, "run_times": {"this_property": ["The learned potential PET-OMAD, relaxation, and quasi-harmonic phonons in supercells (3-atom unit cell): 20 s on 4 vCPUs (Intel Xeon).", "The learned potential PET-MAD, relaxation, and quasi-harmonic phonons in supercells (3-atom unit cell): 24 s on 4 vCPUs (Intel Xeon).", "The learned potential PET-OMat, relaxation (3 atoms): 9 s on 4 vCPUs (Intel Xeon).", "r²SCAN+rVV10 single point, 98 runs: from 4 s (3 atoms, 400 k-points) to 15 s (6 atoms, 224 k-points) on 4 vCPUs, summing to 17 min.", "r²SCAN+rVV10 single point, 264 runs: from 6 s (12 atoms, 120 k-points) to 43 s (30 atoms, 48 k-points) on 16 vCPUs, summing to 65 min.", "Together these used 19 vCPU-hours."]}}